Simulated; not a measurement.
{"property": "capture of carriers at a defect's level", "host": "monoclinic HfO₂", "formula": "HfO2", "space_group": "P2_1/c", "defect": "Cu on a site of Hf", "symbol": "Cu_Hf", "level": "(-2/-3)", "series": ["Capture at the levels of Cu_Hf in monoclinic HfO₂", "Capture at the (-2/-3) level of Cu_Hf in monoclinic HfO₂, alone and with a neighbouring defect", "Capture at the (-2/-3) level of defects on a site of Hf in monoclinic HfO₂", "Capture at the (-2/-3) level of Cu on a cation's site, in several hosts"], "method": "Every value is calculated by DFT, and not measured, in our plane-wave PAW DFT code. Each is under its method's name: the screened hybrid HSE06; DD-r²SCAN, which is r²SCAN with a share of 1/ε∞ = 0.22 of unscreened exact exchange; the middle-range hybrid HISS; or plain r²SCAN, whose gap is too narrow. The cell has 144 sites, on r²SCAN's lattice, with one mean-value k-point and smooth cutoffs centred on 510 eV (HSE06 and HISS) and 540 eV (DD-r²SCAN and r²SCAN). Each charge's start came from a search of many sites, shapes and spins in r²SCAN and HSE06. HSE06 relaxed those starts. To find two states that a downhill path joins, one charge's structure is then given the other charge and relaxed. Each method relaxed both states at those spins, and followed each along the line through the minima, with closed shells kept unpolarised. Lower electronic states were searched for at both minima's structures, and not at the other points. The points take a looser SCF tolerance than the default, which moved a test's energy by under 0.2 meV. Where the carrier leaves its orbital on the defect, the difference of the two curves is extended as a straight line. Levels have Kumagai and Oba's correction (Phys. Rev. B 89, 195205), and count from that method's own band edges. The ions beyond the cell are added, as a second vibration that a point charge displaces, to the relaxation energies, Huang–Rhys factors, light, barriers and cross-sections. Cross-sections follow Alkauskas, Yan and Van de Walle (Phys. Rev. B 90, 075202), on each method's anharmonic curves. All take HSE06's electron–phonon coupling with the bands within 26 meV of the edge, uncorrected for the cell's charge, and a point charge's Sommerfeld factor at HSE06's harmonic mean mass. That analysis is by our own code. There is no spin–orbit coupling, dispersion term, vibrational entropy or narrowing of the gap by vibrations.", "lab_check": {"result": "This kind missed most of the marks that were set before it was compared with measurements. Only its levels passed. The figures are HSE06's, mostly for Si, Ge and GaN, and no gate oxide or silicon nitride was checked.", "levels": "Passed in HSE06 and DD-r²SCAN, and missed in the other two. 55 of 57 were found, and missed by 0.13 eV on average (10% of the gap), and by up to 0.67. DD-r²SCAN's missed by 0.13, HISS's by 0.18 and r²SCAN's by 0.28. Differences within a host missed by 0.14 eV, which is 90% of their mean size, though those over 0.2 eV had the right sign in 93% of pairs. The only three in oxides (Ga₂O₃ and ZnO) were all about 0.4 eV too shallow (34 to 71% of their depth). HSE06's gaps of GaN and AlN are 8% too narrow, and the other hybrids' 5 to 16% too wide. Oxides' gaps may be further off.", "relaxation_energies": "Missed. 20 were too large by 0.17 eV on average (53% of the measured mean), as an offset and not a factor, and the other hybrids' were larger still. In GaN about 0.07 eV of that comes from how the measured ones are defined. Changes within a host were good to 28%, and those over 0.1 eV had the right sign in 96% of pairs. Ten phonon energies were 37% too low, largely as they leave out the ions beyond the cell.", "light": "Missed. All 16 energies were too low, by 0.45 eV on average (17%; DD-r²SCAN's missed by 12% and HISS's by 11%) and by up to 1.3 in ZnO, though changes over 0.2 eV within a host all had the right sign. Ten widths in GaN were within 11% on average, but their order was unreliable.", "cross_sections": "Missed badly. 30 of 44 got a value. The 16 that release under three times their relaxation energy were off by a median factor of 10, and by up to 10⁵. The other 14 were off by a median factor of about 6,000, and by up to 10¹⁰ or more, nearly all too low, as were all 7 at attractive centres.", "barriers": "Missed. The cross-sections' own had a value for only 11, which missed by 0.02 eV on average, or as much as their size. Of the 16 classical barriers on the curves, 8 were under 0.1 eV, and the rest were 0.12 to 2.3 eV. So a high barrier or a small cross-section here doesn't show that the real capture is slow."}, "known_error": "A random sample, of 69 levels of 25 defects, was repeated in HSE06 in a cell about twice as large, at one k-point. In gaps over 2 eV the levels moved by 0.3% of the gap on average, the relaxation energies by 1.5% of their mean and the barriers by 5% of theirs. In narrower gaps those were 1.3%, 7% and 27%, the last mostly in a few cases. Cross-sections typically moved under twofold, but at worst by over 10⁵ (in Ge). By the later, fuller set of those repeats, about one in nine distances between the minima, and one in seven Huang–Rhys factors, moved by 10% or more. Searching 26 crossings in all coordinates changed their barriers by about 20% of their mean, and lowered 5 by over 0.1 eV. In a small cell, VASP's HSE06 repeated 172 sums of the two relaxation energies to 0.3% of their mean in the wider gaps, and to 0.5% in the narrower. In one more it ended in another electronic state, and was 55% higher. A barrier that rests on an extended curve is rough. Searching 47 defects again, with three times the random moves, found a state that was over 0.1 eV lower at 5 of their 154 stable charges (3%), all in oxides.", "definitions": "Q is the mass-weighted distance along the straight line from the higher charge's minimum (x = 0) to the lower's (x = 1). A charge's relaxation energy is its energy at the other's structure above its own minimum. Its phonon energy is from the cell's curvature along Q about that minimum, and its Huang–Rhys factor counts the phonons in its relaxation. A barrier on the curves is the least classical energy at which the two states meet, with the carrier at its band's edge. Tunnelling or a crossing off the line can make a real activation energy far lower, and a repulsive centre's field adds to it. Marcus's is (released − λ)²/4λ, for the mean relaxation energy λ, where the two are within twofold. A capture is inverted if it releases more than the final charge's relaxation energy. Light's energies are vertical ones, between the level and that band's edge. They're given where they lie in the gap and both charges keep the carrier on the defect, and don't show that it glows. A width is at half height, for a Gaussian. It takes one vibration along the line for all those in the cell, and so is narrower than they would give wherever soft and stiff ones both take part. A cross-section is for direct capture by many phonons alone, into one final structure, and is the coefficient over √(3kT/m), with the density-of-states mass. It leaves out capture through excited or hydrogen-like states, other vibrations, Auger capture and light, so a real one can be far larger. The carrier is taken to be in its band, though many oxides trap holes by themselves. A host's atom between the sites, with an empty site beside it, has sometimes just swung aside by about 1 Å, with its bonds whole. A small v is a vacancy.", "notes_with_values_in_HSE06_unless_they_name_another_method": ["In this host HSE06 traps a hole with no defect, about 0.11 eV from its band's edge. So a defect binds one only by as much as its level is deeper than that."], "band_gap_eV": {"HSE06": 5.72, "DD-r²SCAN": 6.58, "HISS": 6.58, "r²SCAN": 4.59}, "level_above_valence_band_eV": {"HSE06": 4.36, "DD-r²SCAN": 5.0, "HISS": 4.97, "r²SCAN": 3.5}, "distance_between_the_minima_u½Å": {"HSE06": 2.38, "DD-r²SCAN": 2.38, "HISS": 2.54, "r²SCAN": 2.64}, "longest_move_of_an_atom_Å": {"HSE06": 0.26, "DD-r²SCAN": 0.25, "HISS": 0.25, "r²SCAN": 0.27}, "part_of_each_relaxation_energy_from_ions_beyond_the_cell_eV": 0.28, "states": [{"charge": -2, "net_spin_μB": 1, "structure_in_HSE06": "One Cu lies 0.63 Å from a 7-fold site of Hf, with 4 O at 1.90 to 2.10 Å.", "relaxation_energy_eV": {"HSE06": 1.1, "DD-r²SCAN": 1.12, "HISS": 1.18, "r²SCAN": 1.05}, "phonon_energy_meV": {"HSE06": 38, "DD-r²SCAN": 38, "HISS": 37, "r²SCAN": 33}, "Huang_Rhys_factor": {"HSE06": 25.0, "DD-r²SCAN": 25.0, "HISS": 27.0, "r²SCAN": 26.0}}, {"charge": -3, "net_spin_μB": 0, "structure_in_HSE06": "One Cu lies 0.61 Å from a 7-fold site of Hf, with 4 O at 1.99 to 2.48 Å.", "relaxation_energy_eV": {"HSE06": 1.11, "DD-r²SCAN": 1.13, "HISS": 1.22, "r²SCAN": 0.94}, "phonon_energy_meV": {"HSE06": 34, "DD-r²SCAN": 34, "HISS": 34, "r²SCAN": 29}, "Huang_Rhys_factor": {"HSE06": 28.0, "DD-r²SCAN": 28.0, "HISS": 31.0, "r²SCAN": 26.0}}], "electron_capture": {"reaction": "Cu_Hf(-2) + e⁻ → Cu_Hf(-3)", "centre": "repulsive", "energy_released_eV": {"HSE06": 1.36, "DD-r²SCAN": 1.58, "HISS": 1.61, "r²SCAN": 1.09}, "barrier_on_the_curves_eV": {"HSE06": 0.02, "DD-r²SCAN": 0.05, "HISS": 0.03, "r²SCAN": 0.01}, "Marcus's_barrier_eV": {"HSE06": 0.01, "DD-r²SCAN": 0.05, "HISS": 0.04, "r²SCAN": 0.0}, "emitted_light_eV": {"HSE06": 0.25, "DD-r²SCAN": 0.45, "HISS": 0.39, "r²SCAN": 0.15}, "absorbed_light_that_frees_the_carrier_eV": {"HSE06": 2.46, "DD-r²SCAN": 2.69, "HISS": 2.78, "r²SCAN": 2.13}, "doubts_on_the_cross_section": "The coupling along the line is very weak, as it is where symmetry forbids it, so other vibrations, or a band just past the edge, may carry the capture.", "direct_multiphonon_cross_section_at_300_K_cm²": {"HSE06": 5e-22, "DD-r²SCAN": 2.2e-22, "HISS": 3.4e-22, "r²SCAN": 8.5e-22}, "its_range_among_the_hybrids_in_decades": 0.4, "in_HSE06": {"coupling_eV_per_u½Å": 0.0005, "coupling_taken_at": "Cu_Hf(-3)", "Sommerfeld_factor_at_300_K": 0.00016, "coefficient_at_300_K_cm³_per_s": 4.7e-15, "cross_section_cm²": {"150 K": 3.4e-23, "450 K": 1.7e-21}, "its_activation_energy_near_300_K_eV": 0.09}}, "hole_capture": {"reaction": "Cu_Hf(-3) + h⁺ → Cu_Hf(-2)", "centre": "attractive", "energy_released_eV": {"HSE06": 4.36, "DD-r²SCAN": 5.0, "HISS": 4.97, "r²SCAN": 3.5}, "barrier_rests_on_an_extended_curve_in": "HSE06, HISS and r²SCAN", "barrier_on_the_curves_eV": {"HSE06": "over 2.5", "DD-r²SCAN": "over 2.5", "HISS": "over 2.5"}, "Marcus's_barrier_eV": {"HSE06": 2.41, "DD-r²SCAN": "over 2.5", "HISS": "over 2.5", "r²SCAN": 1.58}, "emitted_light_eV": {"HSE06": 3.26, "DD-r²SCAN": 3.89, "HISS": 3.79, "r²SCAN": 2.45}, "its_width_at_0_K_eV": {"HSE06": 0.52, "DD-r²SCAN": 0.53, "HISS": 0.53, "r²SCAN": 0.5}, "absorbed_light_that_frees_the_carrier_eV": {"HSE06": 5.47, "DD-r²SCAN": 6.13, "HISS": 6.19, "r²SCAN": 4.44}, "doubts_on_the_cross_section": "In HSE06 the capture releases over three times its relaxation energy, where one vibration gives far too little, and other routes usually take over. An attractive centre often captures much faster through its hydrogen-like states.", "direct_multiphonon_cross_section_at_300_K_cm²": {"HSE06": "under 1e-24", "DD-r²SCAN": "under 1e-24", "HISS": "under 1e-24", "r²SCAN": "under 1e-24"}, "in_HSE06": {"coupling_eV_per_u½Å": 0.013, "coupling_taken_at": "Cu_Hf(-2)", "Sommerfeld_factor_at_300_K": 45.0}}, "agreement_between_methods": {"the_level_lies": {"in the gap's upper half": "HSE06, DD-r²SCAN, HISS and r²SCAN"}, "the_lower_barrier_on_the_curves_is": {"the electron's": "HSE06, DD-r²SCAN, HISS and r²SCAN"}, "the_electron's_capture_is": {"inverted": "HSE06, DD-r²SCAN, HISS and r²SCAN"}, "the_hole's_capture_is": {"inverted": "HSE06, DD-r²SCAN, HISS and r²SCAN"}, "range_of_λ_among_the_hybrids_as_percent_of_its_mean": 8}, "atoms_in_HSE06": {"orbital_that_takes_the_carrier": "By Löwdin's projections at x = 0.5 and one k-point, which can make like atoms differ, it has 72% on Cu1 (mostly d) and 7% on O2 (mostly p), and 1% on the half of the atoms that is furthest from the defect.", "bonds_and_near_distances_that_change_most_Å_from_-2_to_-3": ["O4–Cu1 2.105 → 2.483", "O4–Hf2 2.213 → 2.104", "O1–Cu1 1.902 → 1.993", "Hf1–O2 2.087 → 2.012", "O3–Cu1 1.956 → 2.028", "Hf1–O6 2.253 → 2.321"], "columns": "atom | place at x = 0, in Å from the defect's middle | move to x = 1, in Å | moments at x = 0 and 1, in μB | Bader charges likewise", "nearest_atoms": ["Cu1 | 0.00 0.00 0.00 | -0.05 -0.09 -0.08 | 0.75 0.00 | 1.29 0.76", "O1 | -0.90 1.67 0.16 | 0.04 0.06 0.00 | 0.05 0.00 | -1.30 -1.31", "O2 | -1.48 -0.96 -0.78 | -0.11 -0.10 -0.10 | 0.06 0.00 | -1.31 -1.31", "O3 | 0.95 -1.46 0.89 | 0.06 -0.01 0.07 | 0.04 0.00 | -1.36 -1.37", "O4 | 1.41 1.11 1.10 | 0.17 0.14 0.13 | 0.06 0.00 | -1.37 -1.38", "O5 | -0.45 0.75 -2.61 | -0.01 -0.01 -0.05 | 0.00 0.00 | -1.31 -1.31", "Hf1 | -2.07 -0.32 -2.68 | -0.01 -0.02 -0.02 | 0.00 0.00 | 2.75 2.74", "Hf2 | 2.45 2.60 -0.16 | 0.00 -0.01 0.02 | 0.00 0.00 | 2.77 2.77", "O6 | -3.76 -1.47 -1.74 | -0.11 -0.01 -0.02 | 0.00 0.00 | -1.42 -1.42"]}, "curves_in_HSE06": {"columns": "x | Q in u½Å | the cell's energy in eV above its own minimum, of Cu_Hf(-2) | of Cu_Hf(-3). Brackets mark a point that the curve leaves out, as one charge's electrons are changing their state there or before it, and a dash one that wasn't obtained.", "points": ["-1.32 | -3.14 | 2.672 | (5.232)", "-1.04 | -2.47 | 1.457 | 3.805", "-0.73 | -1.75 | 0.644 | 2.629", "-0.40 | -0.94 | 0.167 | 1.646", "0.00 | 0.00 | 0.000 | 0.823", "0.25 | 0.60 | 0.057 | 0.457", "0.50 | 1.19 | 0.219 | 0.201", "0.75 | 1.79 | 0.475 | 0.050", "1.00 | 2.38 | 0.817 | 0.000", "1.42 | 3.38 | 1.569 | 0.136", "1.88 | 4.48 | 2.649 | 0.593", "2.37 | 5.64 | 4.019 | 1.391", "2.89 | 6.87 | (5.722) | 2.590"]}, "host_crystal": {"primitive_cell_Å": ["5.1136 0.0000 -0.0068", "0.0000 5.1816 0.0000", "-0.8647 0.0000 5.2237"], "supercell_matrix": [[-1, 2, -1], [1, 2, 1], [2, -1, -1]], "nearest_image_Å": 12.4, "means_over_directions_in_r²SCAN": {"optical_permittivity": 4.55, "static_permittivity": 17.6, "mean_longitudinal_optical_phonon_meV": 83}, "masses_of_one_band_and_valley_in_HSE06": {"electron": {"density_of_states": 1.6, "harmonic_mean": 1.3}, "hole": {"density_of_states": 3.1, "harmonic_mean": 2.7}}}, "run_times": ["HSE06 relaxation and search for lower electronic states in our DFT code, 3 runs (144 atoms): 34 to 35 s each on one H200.", "HSE06 in our DFT code: both charges' relaxations, the points of both curves, and the searches for lower electronic states (144 atoms): 252 s on one H200.", "HSE06 relaxation of the perfect supercell, and band edges in the primitive cell, in our DFT code (144 atoms): 19 s on one H200.", "HSE06 electron–phonon couplings with the band edges in our DFT code (144 atoms): 150 s on one H200.", "DD-r²SCAN in our DFT code: both charges' relaxations, the points of both curves, and the searches for lower electronic states (144 atoms): 353 s on one H200.", "DD-r²SCAN relaxation of the perfect supercell, and band edges in the primitive cell, in our DFT code (144 atoms): 17 s on one H200.", "HISS in our DFT code: both charges' relaxations, the points of both curves, and the searches for lower electronic states (144 atoms): 311 s on one H200.", "HISS relaxation of the perfect supercell, and band edges in the primitive cell, in our DFT code (144 atoms): 49 s on one H200.", "r²SCAN in our DFT code: both charges' relaxations, the points of both curves, and the searches for lower electronic states (144 atoms): 1,077 s on 32 vCPUs (AMD EPYC).", "r²SCAN relaxation of the perfect supercell, and band edges in the primitive cell, in our DFT code (144 atoms): 20 s on 32 vCPUs (AMD EPYC)."]}